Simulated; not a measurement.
{"step": "CH3NH* → CH3* + NH*", "face": "TaSi₂(10-12)", "about": "Part of a network of reactions for the thermal atomic layer deposition of TaSi2 on itself. The slab was cut from the crystal at rev-vdW-DF2's lattice (a = 4.800, c = 6.586 Å), and is 7.6 Å thick, with its lowest 52% of atoms held and Si outermost. In rev-vdW-DF2 it had the lowest surface energy of 24 endings of 6 low-index faces that aren't polar, each in its smallest cell, at chemical potentials midway between those of the film's equilibria with its two neighbouring solids. In rev-vdW-DF2's tests of this slab with Cl, CO and an adatom, a finer k-mesh than the energies' moved an energy of adsorption by up to 0.009 eV (0.6%), a wider cell (where the site was the same) by 0.01 eV (0.7%), and more held layers by 0.06 eV (3.8%), where the percentages are of those energies' mean size.", "method": "Plane-wave PAW DFT in our DFT code. rev-vdW-DF2 made the structures and vibrations, from starts that learned potentials proposed, and r²SCAN+rVV10, optB88-vdW and RPBE are single points on those structures. optB88-vdW is close kin to rev-vdW-DF2, so their agreement shows little, and RPBE has no dispersion, so it binds large fragments too weakly. A star marks what is adsorbed. Each fragment is alone in its cell on a clean face, where a film that grows is crowded and rough. Energies are electronic, with no zero-point energy unless they say so. The slab is Ta27Si60, with its lowest 45 atoms held, in a cell of 1.53 nm² by 25 Å, with a dipole correction. Its k-mesh is 2×2 shifted for structures and 3×3 shifted for energies, which are extrapolated from a Gaussian smearing of 0.2 eV. Each energy had a search for lower electronic states. rev-vdW-DF2's also tested for a magnet, and the other methods have spin only where it found one. Wavenumbers are with the slab held still, so by the reduced mass the stretch of a bond to one of its atoms is too low, by up to about half where that atom is much the lighter. Reactants and products are each at their lowest found, and apart, from runs that aren't among those timed here. Atoms count as bonded within 1.22 times the sum of their covalent radii plus 0.1 Å, and hollows of different stacking aren't told apart.", "search": "The learned potential PET-MAD began 18 scans and 40 guesses with the bonds half made, and refined the lowest, which it also tried at 24 other places. Another learned potential climbed from 32 copies of the lowest tops. DFT tried 2 of the lowest paths, and a lower one may exist. Moves between sites and conformers are taken to be faster than the step. One calculator jumped between all these structures, which is the likely cause of any warning on its trajectory's energy.", "known_errors": ["Against 15 barriers of small molecules on Ru, Rh, Ir and NiAl, derived from measurements (three are those of functionals that match molecular beams, one of them RPBE), the mean absolute error was 0.41 eV (46% of the mean size) in rev-vdW-DF2, 0.50 (55%) in r²SCAN+rVV10, 0.35 (39%) in optB88-vdW and 0.16 (18%) in RPBE. On average rev-vdW-DF2 put the 7 from the gas 0.56 eV (77%) too low, the 5 splittings on the surface 0.29 eV (31%) too low and the 3 recombinations 0.28 eV (22%) too high. In rev-vdW-DF2, 29 differences between them of over 0.2 eV (0.87 on average) were 58% off, and 86% had the right sign. So rev-vdW-DF2 missed our pass mark (0.2 eV and 25%, with differences under 50% off and 85% right in sign). RPBE met it. Trends between faces are barely tested. No measured case had a halogen, a precursor or a large ligand, or was on Mo or a silicide.", "A random 162 steps were searched again on PET-MAD alone, about three times as hard and from another seed. In rev-vdW-DF2 its top was over 0.1 eV lower (about 14% of a typical barrier) in 24, and that much higher in 11. Only 10 of the lower ones were converged saddles that lead to the products, and those were at most 0.5 eV lower.", "As a test of the program alone, VASP made r²SCAN+rVV10 single points on the same structures for 1099 steps of smaller fragments without spin. Its barriers differed from our DFT code's by a mean 0.004 eV (0.6% of their mean size), and by at most 0.03."], "outcome": "The top is a saddle that was converged on DFT's forces, with a negative curvature along its mode. DFT relaxations from its two sides gave the structures before and after it. Those could stop at 0.05 eV/Å, so either may be a shelf and no true minimum.", "top_above_the_reactants_eV": {"rev-vdW-DF2": 2.16, "r²SCAN+rVV10": 2.28, "optB88-vdW": 2.07, "RPBE": 2.23, "range": "0.21 eV, 10% of their mean size (0.21 eV without RPBE)"}, "reaction_energy_eV": {"rev-vdW-DF2": -0.72, "r²SCAN+rVV10": -0.81, "optB88-vdW": -0.77, "RPBE": -0.55, "range": "0.26 eV, 36% of their mean size (0.09 eV without RPBE)", "signs": "agree"}, "rates": {"about": "By transition-state theory, at kT/h over the highest in free energy of the top and the two sides, with no tunnelling, diffusion or count of equivalent paths. Where two fragments meet, a constant is per site, and is to be multiplied by both coverages. The adsorbate's atoms vibrate harmonically on a rigid slab, with imaginary modes and those under 50 cm⁻¹ raised to that, which understates the entropy of what is loosely bound.", "°C": [200, 300, 400], "forward": {"rev-vdW-DF2_zero_point_change_to_the_top_eV": -0.17, "rev-vdW-DF2_prefactor_over_the_top_at_300_°C_per_s": "4.6e+13", "log10_rate_constant_per_s": {"rev-vdW-DF2": [-7.7, -3.9, -1.1], "r²SCAN+rVV10": [-8.9, -4.9, -2.0], "optB88-vdW": [-6.7, -3.1, -0.5], "RPBE": [-8.4, -4.4, -1.6], "range": [2.2, 1.8, 1.5], "range_without_RPBE": [2.2, 1.8, 1.5]}}, "backward": {"rev-vdW-DF2_zero_point_change_to_the_top_eV": -0.05, "rev-vdW-DF2_prefactor_over_the_top_at_300_°C_per_s": "8.1e+13", "log10_rate_constant_per_s": {"rev-vdW-DF2": [-16.4, -11.0, -7.2], "r²SCAN+rVV10": [-18.6, -12.8, -8.8], "optB88-vdW": [-15.9, -10.6, -6.9], "RPBE": [-15.3, -10.1, -6.4], "range": [3.3, 2.7, 2.4], "range_without_RPBE": [2.7, 2.2, 1.9]}}}, "in_rev-vdW-DF2": {"apart": {"CH3NH*": "N to 1 Si and 1 Ta", "CH3*": "C to 1 Si and 1 Ta; H to 1 Ta", "NH*": "N to 1 Si and 2 Ta"}, "along_the_path": {"before": {"eV_against_the_top_on_the_structures_mesh": -1.58, "parting_C1–N5_Å": 1.48, "bonded": "N to 1 Si and 1 Ta"}, "top": {"eV_against_the_top_on_the_structures_mesh": 0.0, "parting_C1–N5_Å": 2.15, "bonded": "N to 1 Si and 2 Ta"}, "after": {"eV_against_the_top_on_the_structures_mesh": -2.98, "parting_C1–N5_Å": 2.91, "bonded": "C to 1 Si; N to 1 Si and 2 Ta"}}, "at_the_top": {"bonds_to_the_slab_Å": {"N5–Si(s)": [1.87], "N5–Ta(s)": [2.17, 2.43]}, "own_bonds_Å": {"C1–H2": 1.09, "C1–H3": 1.09, "C1–H4": 1.09, "N5–H6": 1.03}, "bader_charge_e": -1.01, "bader_charges_e": {"C1": -0.07, "H2": 0.05, "H3": 0.06, "H4": 0.07, "N5": -1.49, "H6": 0.38}, "work_function_eV": {"clean": 4.94, "with_it": 4.58}, "d_band_centre_of_the_bonded_atoms_when_clean_eV": 0.59, "moment_of_the_cell_μB": 0.36, "largest_move_of_a_slab_atom_Å": 0.81, "wavenumbers_cm-1": "549i 80 106 149 183 372 464 623 676 833 894 1010 1353 1375 2976 3137 3142 3306", "structure_Å": "C1 0.00 0.00 2.05; H2 -0.95 0.06 2.58; H3 0.75 0.73 2.34; H4 0.38 -1.00 1.82; N5 -0.08 0.88 0.10; H6 -0.27 1.71 0.67; Ta(s) -1.36 2.04 -1.61; Ta(s) 1.67 0.89 -1.18; Si(s) -1.47 -0.35 -0.13"}}, "notes_on_the_results": {"doubts": ["NH* moves an atom of the slab by 0.77 Å, so it doesn't simply lie on the face as that was cut.", "The top moves an atom of the slab by 0.81 Å, so it doesn't simply lie on the face as that was cut."]}, "run_times": ["a search for a fragment's poses with the learned potential PET-MAD (93 atoms): 232 s on 16 vCPUs (AMD EPYC).", "a search for a step's saddles with the learned potential PET-MAD (93 atoms): 1,088 s on 16 vCPUs (Intel Xeon).", "rev-vdW-DF2 search for a saddle and its ends in our DFT code, with the learned potential PET-MAD choosing the steps, 2 runs (93 atoms): 763 to 990 s each on 16 vCPUs (AMD EPYC).", "rev-vdW-DF2 relaxation of a slab in our DFT code (87 atoms): 36 s on 16 vCPUs (AMD EPYC).", "rev-vdW-DF2 single point on a slab in our DFT code, with a search for lower electronic states, 3 runs (87 to 93 atoms): 24 to 1,234 s each on 16 vCPUs (AMD EPYC, Intel Xeon).", "r²SCAN+rVV10 single point on a slab in our DFT code, with a search for lower electronic states, 2 runs (87 to 93 atoms): 135 to 720 s each on 16 vCPUs (AMD EPYC, Intel Xeon).", "optB88-vdW single point on a slab in our DFT code, with a search for lower electronic states, 2 runs (87 to 93 atoms): 43 to 319 s each on 16 vCPUs (AMD EPYC).", "RPBE single point on a slab in our DFT code, with a search for lower electronic states, 2 runs (87 to 93 atoms): 48 to 287 s each on 16 vCPUs (AMD EPYC).", "searches for saddles and their ends with a learned potential, and not DFT (93 atoms): 32 s on one shared H100.", "rev-vdW-DF2 force constants of an adsorbate by finite differences in our DFT code (93 atoms): 682 s on 16 vCPUs (AMD EPYC)."]}